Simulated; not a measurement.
{"formula": "Au5In4Al", "space_group": "P1", "property": "electric field gradients and quadrupole couplings", "method": {"name": "r²SCAN", "program": "dft", "known_error": "These runs use's own PAW data, which differ from the ground state's."}, "notes": ["The gradients are for atoms at rest. Vzz is the tensor's principal value of largest size. A coupling is the size of eQVzz/h, for the isotope's tabulated quadrupole moment Q (Stone, IAEA, INDC(NDS)-0833, 2021). A site's number counts its element's sites in the structure's order.", "Spin–orbit coupling is left out, which can move the gradients at and beside Au and In. In our tests it moved some heavy elements' by next to nothing, and Bi's in Bi₂Se₃ by over half."], "caution": "Some of these results are doubtful; see the notes after them.", "structure": {"cell": {"a": 4.625, "b": 6.909, "c": 7.153, "alpha": 77.75, "beta": 80.98, "gamma": 71.58}, "sites": [["Au", "1a", 0, 0, 0], ["Au", "1a", 0.156, 0.5264, 0.4066], ["Au", "1a", 0.3066, 0.0647, 0.4268], ["Au", "1a", 0.6003, 0.9196, 0.771], ["Au", "1a", 0.7443, 0.3036, 0.2563], ["In", "1a", 0.2244, 0.6834, 0.7385], ["In", "1a", 0.3047, 0.2967, 0.0242], ["In", "1a", 0.5758, 0.7356, 0.1651], ["In", "1a", 0.798, 0.3028, 0.6607], ["Al", "1a", 0.8836, 0.9026, 0.4039]], "relaxed_in": "r²SCAN", "starting_structure": "a calculated one from the Alexandria database"}, "values": {"sites": {"Au1": {"Vzz_1e21_V_per_m2": 8.81, "asymmetry": 0.47, "Vzz_axis": "at 39° to its shortest bond (to Al)", "isotope": "197Au", "quadrupole_coupling_size_MHz": 117, "highest_NQR_line_MHz": 60.4}, "Au2": {"Vzz_1e21_V_per_m2": 13.9, "asymmetry": 0.83, "Vzz_axis": "at 80° to its shortest bond (to Al)", "isotope": "197Au", "quadrupole_coupling_size_MHz": 184, "highest_NQR_line_MHz": 102}, "Au3": {"Vzz_1e21_V_per_m2": -15.3, "asymmetry": 0.79, "Vzz_axis": "at 23° to its shortest bond (to Al)", "isotope": "197Au", "quadrupole_coupling_size_MHz": 202, "highest_NQR_line_MHz": 111}, "Au4": {"Vzz_1e21_V_per_m2": 15.2, "asymmetry": 0.57, "Vzz_axis": "at 84° to its shortest bond (to Al)", "isotope": "197Au", "quadrupole_coupling_size_MHz": 201, "highest_NQR_line_MHz": 106}, "Au5": {"Vzz_1e21_V_per_m2": -12.2, "asymmetry": 0.63, "Vzz_axis": "at 39° to its shortest bond (to Al)", "isotope": "197Au", "quadrupole_coupling_size_MHz": 162, "highest_NQR_line_MHz": 86.1}, "In1": {"Vzz_1e21_V_per_m2": 6.32, "asymmetry": 0.6, "isotope": "115In", "quadrupole_coupling_size_MHz": 118, "highest_NQR_line_MHz": 19.1}, "In2": {"Vzz_1e21_V_per_m2": 7.76, "asymmetry": 0.52, "isotope": "115In", "quadrupole_coupling_size_MHz": 145, "highest_NQR_line_MHz": 23.6}, "In3": {"Vzz_1e21_V_per_m2": -8.74, "asymmetry": 0.94, "isotope": "115In", "quadrupole_coupling_size_MHz": 163, "highest_NQR_line_MHz": 25.2}, "In4": {"Vzz_1e21_V_per_m2": -12.3, "asymmetry": 0.62, "isotope": "115In", "quadrupole_coupling_size_MHz": 229, "highest_NQR_line_MHz": 37.0}, "Al": {"Vzz_1e21_V_per_m2": 1.83, "asymmetry": 0.86, "isotope": "27Al", "quadrupole_coupling_size_MHz": 6.47, "highest_NQR_line_MHz": 1.75}}}, "ground_state": {"method": "r²SCAN", "program": "dft", "energy_above_hull_meV_per_atom": 96, "magnetic_order": "none"}, "notes_on_the_results": {"notes": ["By Löwdin's projections in the DFT code, Au2's d orbitals hold 9.67 electrons, and dxy + dx²−y² − (dxz + dyz)/2 − dz² is −0.04, with z along the axis of Vzz; Au3's d orbitals hold 9.65 electrons, and dxy + dx²−y² − (dxz + dyz)/2 − dz² is +0.04, with z along the axis of Vzz; Au4's d orbitals hold 9.66 electrons, and dxy + dx²−y² − (dxz + dyz)/2 − dz² is −0.04, with z along the axis of Vzz. These counts move charge from anions to cations, so they compare only between sites with like neighbours, and to about 0.03 electron. A positive imbalance makes Vzz more positive, but uneven p orbitals, which aren't counted, often outweigh it.", "The gradient at Au1, Au2, Au3, Au4 and Au5 is less sure than the known error says. Those of linear gold(I) were 11 to 38% too small, and those of square-planar gold(III) up to 1.9 mm/s off, most of all where the measured one is near zero.", "At In1, In2, In3, In4 and Al, a coarser mesh of k-points may change the gradient by up to a quarter, or by 0.04 × 10²¹ V/m² where it is small.", "Where the asymmetry is near 1, Vzz's sign and axis say little."]}, "run_times": {"this_property": ["r²SCAN single point with electric field gradients (10 atoms, 2,052 k-points): 10 min on 16 vCPUs (Intel Xeon).", "r²SCAN single point with electric field gradients on a coarser k-mesh as a check (10 atoms, 896 k-points): 3.9 min on 16 vCPUs (Intel Xeon).", "r²SCAN single point (10 atoms, 462 k-points): 44 s on 16 vCPUs (AMD EPYC).", "Together these used 4.0 vCPU-hours."]}}